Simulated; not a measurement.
{"formula": "InBi", "space_group": "Immm", "property": "orbital make-up of the electronic states", "method": {"name": "r²SCAN+rVV10, with Löwdin's projections of the states", "program": "our DFT code", "known_error": "In our tests on 61 crystals, our DFT code and VASP agreed within 0.05 eV on a centre and 1 point on a share nine times in ten, but another choice of orbitals often changes a share by 10 to 60% of itself, and typically moves a centre by 0.1 eV, or by 0.3 for an early metal's d and 0.7 for a metal's p."}, "notes": ["Our DFT code projects the states on free atoms' orbitals, made orthogonal by Löwdin's method, and our own script averages over energy, so counts and shares are approximate.", "A shell's centre is the mean energy of the middle 80% of its filled states, over all its element's atoms, and its marks are the means around their 10% and 90% points. Its count includes its share of the bonds, so a formally empty shell has one too.", "Energies are from the Fermi level, and states are counted down to −17 eV. A shell may have gaps between its marks, so its centre is a mean and needn't be a level. Weight in a distant band can pull a mark far out, and the centre too.", "Densities of states are of both spins, and are converged to about 5%, except beside narrow peaks and in dips. Those at the Fermi level are averaged over about 0.1 eV, so beside a steep edge they take in its tail.", "The rest of the states lies in shells that aren't named, such as most elements' outer s, or in no orbital, as between the atoms.", "These states are calculated without spin–orbit coupling, which would split Bi 6p and In 5p."], "caution": "The crystal's structure or ground state is in some doubt; see the notes after the results.", "structure": {"cell": {"a": 3.355, "b": 5.623, "c": 6.215}, "sites": [["In", "2a", 0, 0, 0], ["Bi", "2c", 0.5, 0.5, 0]], "relaxed_in": "r²SCAN+rVV10", "starting_structure": "a calculated one from the Alexandria database"}, "values": {"filled_shells": {"In 5s": {"electrons_per_atom": 1.4, "centre_eV": -4.87, "lower_mark_eV": -8.1, "upper_mark_eV": -1.2}, "In 5p": {"electrons_per_atom": 1.7, "centre_eV": null, "lower_mark_eV": null, "upper_mark_eV": -0.8}, "Bi 6s": {"electrons_per_atom": 1.7, "centre_eV": -10.78, "lower_mark_eV": -12.3, "upper_mark_eV": -5.6}, "Bi 6p": {"electrons_per_atom": 3.1, "centre_eV": -2.76, "lower_mark_eV": -6.3, "upper_mark_eV": -0.6}}, "states_at_the_fermi_level_per_eV_per_atom": 0.41, "mean_states_per_eV_per_atom_in_ranges_from_the_fermi_level": {"−1.5 to 0 eV": 0.52, "−0.3 to 0 eV": 0.42, "0 to 0.3 eV": 0.4, "0 to 1.5 eV": 0.45}, "shares_at_the_fermi_level_percent": {"Bi 6p": 50, "In 5p": 27, "In 5s": 17, "Bi 6s": 4, "the rest": 2}, "states_at_the_fermi_level_per_eV_per_atom_of_its_element": {"In 5s": 0.14, "In 5p": 0.22, "Bi 6s": 0.036, "Bi 6p": 0.41}}, "ground_state": {"method": "r²SCAN+rVV10", "program": "our DFT code", "energy_above_hull_meV_per_atom": 35, "magnetic_order": "none"}, "notes_on_the_results": {"notes": ["Part of In 5p lies far down, among the s bands, which pull its lower mark down to −11.5 eV, and can pull its centre too, which comes out at −3.90 eV, so neither is given as a value.", "Within 1.5 eV of the Fermi level the density of states, per eV and atom and averaged over about 0.1 eV, is highest (0.63) at the lower end of that range. Within 1.5 eV of the Fermi level it is lowest (0.40) at +0.15 eV.", "The remaining notes are on the crystal's structure and ground state.", "The crystal's relaxation began in space group Pmmn with 4 atoms in the primitive cell, and ended within 0.03 Å of the higher symmetry of space group Immm.", "The crystal lies 35 meV per atom above another structure of this formula, one from the Materials Project in space group F-43m.", "Another structure of this formula, a measured one (COD 9008957) in space group P4/nmm, lies 22 meV per atom below the crystal."]}, "run_times": {"this_property": ["Our DFT code, r²SCAN+rVV10 single point with density of states (2 atoms, 12×12×12 k-mesh, 22×22×22 k-mesh for the density of states): 10 s on 16 vCPUs (AMD EPYC)."]}}